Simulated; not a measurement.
{"formula": "Ti3NbB4", "space_group": "Amm2", "property": "relaxed structure and formation energy", "method": {"name": "r²SCAN", "program": "dft", "known_error": "On alloys and other crystals with few anions or none in our tests, it missed measured formation enthalpies by 0.05 eV per atom and volumes by 1.5% on average. Its competing phases and elements may have used any of our builds. Put on one zero, their energies agreed within 0.13 meV per atom in nine of ten, but about one magnetic run in fifty ended in another state."}, "notes": ["A learned potential took the relaxation's first steps, and DFT finished it. No distortion of lower symmetry was looked for, except any that an order of spins or orbitals brings, so the crystal may be unstable against one.", "The hull is built from a list of measured and predicted phases of these elements, in the same method. Most of those were relaxed by a learned potential and then loosely by DFT, which in a few left the potential's cell as it was.", "In our tests the cohesive energies of 22 transition metals missed by 0.4 eV per atom on average, and a compound carries its elements' errors in proportion.", "The states at the Fermi level are averaged over about 0.1 eV.", "A label such as Ti1 counts that element's sites, in the structure's order.", "The formation energy is relative to ω-Ti (lower in r²SCAN than its usual form), bcc Nb and α-rhombohedral B."], "values": {"formation_energy_eV_per_atom": -0.885, "energy_above_hull_meV_per_atom": 1, "cohesive_energy_eV_per_atom": 6.54, "band_gap_eV": 0.0, "states_at_fermi_level_per_eV_per_atom": 0.45, "unenhanced_sommerfeld_coefficient_mJ_per_K2_per_mol_of_atoms": 1.05, "density_g_per_cm3": 5.38, "volume_Å3_per_atom": 10.79, "magnetic_order": "none", "dimensions_of_bonding": 3, "is_polar": true, "nearest_neighbours_Å": {"B–B": 1.81, "Ti–B": 2.36, "Nb–B": 2.38}, "neighbours": {"Ti1": "7 B (4 at 2.36, 2 at 2.38 and 1 at 2.56 Å), 8 Ti (4 at 2.87, 2 at 2.91 and 2 at 3.28 Å) and 2 Nb at 3.07 Å", "Ti2": "7 B at 2.36 to 2.55 Å, 7 Ti at 2.87 to 3.28 Å and 3 Nb (2 at 2.89 and 1 at 2.92 Å)", "Nb": "7 B (4 at 2.38, 2 at 2.40 and 1 at 2.53 Å), 8 Ti (4 at 2.89, 2 at 2.92 and 2 at 3.07 Å) and 2 Nb at 3.28 Å", "B1": "2 B at 1.81 Å (115° apart) and 7 Ti (4 at 2.36, 2 at 2.38 and 1 at 2.56 Å)", "B2": "2 B at 1.85 Å (114° apart), 4 Ti at 2.37 Å and 3 Nb (2 at 2.40 and 1 at 2.53 Å)", "B3": "2 B at 1.81 and 1.85 Å (114° apart), 5 Ti (2 at 2.36, 2 at 2.39 and 1 at 2.55 Å) and 2 Nb at 2.38 Å"}, "lowest_mixture_of_other_formulas": [{"formula": "TiB", "space_group": "Pnma", "share_of_atoms": 0.5, "formation_energy_eV_per_atom": -0.893, "structure_is_from": "the Materials Project"}, {"formula": "TiNbB2", "space_group": "Amm2", "share_of_atoms": 0.5, "formation_energy_eV_per_atom": -0.88, "structure_is_from": "the Materials Project"}], "energy_above_that_mixture_meV_per_atom": 1}, "structure": {"cell": {"a": 6.14, "b": 3.284, "c": 8.563}, "sites": [["Ti", "2a", 0, 0, 0], ["Ti", "4c", 0.247, 0, 0.2895], ["Nb", "2b", 0.5, 0, 1.0002], ["B", "2a", 0, 0, 0.7014], ["B", "2b", 0.5, 0, 0.7052], ["B", "4c", 0.2479, 0, 0.5873]], "relaxed_in": "r²SCAN", "before_relaxation": {"source": "a calculated one, made by putting other elements into a structure from the Materials Project or the Crystallography Open Database and relaxing it with the learned potential PET-OMat", "space_group": "Amm2", "cell": {"a": 6.151, "b": 3.286, "c": 8.624}, "sites": [["Ti", "2a", 0, 0, 0], ["Ti", "4c", 0.2473, 0, 0.2891], ["Nb", "2b", 0.5, 0, 0.999], ["B", "2a", 0, 0, 0.6999], ["B", "2b", 0.5, 0, 0.7034], ["B", "4c", 0.2477, 0, 0.589]]}}, "notes_on_the_results": {"notes": ["Another structure of this formula, one built by analogy with a form of Ti₃MoB₄, in space group Pm, is level with the crystal, and has nearly the same volume.", "No lower state came from starting with parallel or opposed spins."]}, "run_times": {"relaxation_and_ground_state": ["The learned potential PET-MAD, first guess at the structure, which DFT may not use (8 atoms): 12 s on 4 vCPUs (AMD EPYC).", "r²SCAN single point, 8 runs (8 atoms): from 10 s (120 k-points, spin-polarised) to 29 s (384 k-points, spin-polarised, light settings) on 4 vCPUs, summing to 2.1 min.", "r²SCAN single point, 3 runs (16 atoms, 192 k-points, spin-polarised, light settings): 10 to 12 s each on 16 vCPUs (AMD EPYC), summing to 33 s.", "r²SCAN relaxation (8 atoms, 480 k-points, 6 steps): 22 s on 4 vCPUs (Intel Xeon Platinum 8488C).", "r²SCAN relaxation (8 atoms, 1,024 k-points, 5 steps): 10 s on 16 vCPUs (AMD EPYC).", "r²SCAN single point with band energies (8 atoms, 540 k-points, bands at 396 k-points): 9 s on 16 vCPUs (Intel Xeon 6975P-C).", "Together these used 24 vCPU-minutes."]}}